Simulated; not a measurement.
{"formula": "PdScF6", "space_group": "P-1", "property": "orbital make-up of the electronic states", "method": {"name": "r²SCAN, with Löwdin's projections of the states", "program": "our DFT code", "known_error": "In our tests on 61 crystals, our DFT code and VASP agreed within 0.05 eV on a centre and 1 point on a share nine times in ten, but another choice of orbitals often changes a share by 10 to 60% of itself, and typically moves a centre by 0.1 eV, or by 0.3 for an early metal's d and 0.7 for a metal's p."}, "notes": ["Our DFT code projects the states on free atoms' orbitals, made orthogonal by Löwdin's method, and our own script averages over energy, so counts and shares are approximate.", "A shell's centre is the mean energy of the middle 80% of its filled states, over all its element's atoms, and its marks are the means around their 10% and 90% points. Its count includes its share of the bonds, so a formally empty shell has one too.", "What a shell has below the lowest energy that is counted, as in the 2s bands of N, O and F, is left out, so its count can be short.", "Energies are from the valence-band top, and states are counted down to −12 eV. A shell may have gaps between its marks, so its centre is a mean and needn't be a level. Weight in a distant band can pull a mark far out, and the centre too.", "The shares of the highest filled and the lowest empty state are means over any states that are degenerate with them. Those within 0.3 eV can differ, since a flatter band nearby can outweigh that state.", "The rest of the states lies in shells that aren't named, such as most elements' outer s, or in no orbital, as between the atoms. Most metals' empty p shells aren't projected on, so their neighbours' counts and shares take in part of that weight.", "The d shell of Sc is wide enough to take in part of the neighbours' states, so its weight in the filled states can be too high.", "The remaining notes are on the crystal's structure and ground state.", "r²SCAN can choose the wrong magnetic order, or give one to a crystal that really has none."], "caution": "The crystal's structure or ground state is in some doubt; see the notes after the results.", "structure": {"cell": {"a": 5.105, "b": 5.103, "c": 5.514, "alpha": 62.95, "beta": 89.72, "gamma": 61.48}, "sites": [["Pd", "1a", 0, 0, 0], ["Sc", "1f", 0.5, 0, 0.5], ["F", "2i", 0.1141, 0.1318, 0.2458], ["F", "2i", 0.2401, 0.1431, 0.7519], ["F", "2i", 0.3994, 0.4807, 0.2605]], "relaxed_in": "r²SCAN", "starting_structure": "a calculated one from the Alexandria database"}, "values": {"filled_shells": {"Pd 4d": {"electrons_per_atom": 7.8, "centre_eV": -3.0, "lower_mark_eV": -6.2, "upper_mark_eV": -0.8}, "Sc 3d": {"electrons_per_atom": 1.0, "centre_eV": -4.22, "lower_mark_eV": -6.0, "upper_mark_eV": -2.1}, "F 2p": {"electrons_per_atom": 5.6, "centre_eV": -3.76, "lower_mark_eV": -5.7, "upper_mark_eV": -2.0}}, "shares_within_0.3_eV_of_the_valence_band_top_percent": {"Pd 4d": 51, "F 2p": 42, "Sc 3d": 3, "the rest": 5}, "shares_within_0.3_eV_of_the_conduction_band_bottom_percent": {"Pd 4d": 55, "F 2p": 36, "Sc 3d": 4, "the rest": 6}, "shares_of_the_highest_filled_state_percent": {"Pd 4d": 51, "F 2p": 44, "Sc 3d": 1, "the rest": 4}, "shares_of_the_lowest_empty_state_percent": {"Pd 4d": 55, "F 2p": 32, "Sc 3d": 7, "the rest": 6}}, "ground_state": {"method": "r²SCAN", "program": "our DFT code", "energy_above_hull_meV_per_atom": 61, "magnetic_order": "antiferromagnetic"}, "notes_on_the_results": {"notes": ["The remaining notes are on the crystal's structure and ground state.", "Without a U, the gap in r²SCAN of a compound with moments on an open d shell can be several times too narrow."]}, "run_times": {"this_property": ["Our DFT code, r²SCAN single point with density of states (16 atoms, 108 k-points, 1,008-point k-mesh for the density of states, spin-polarised): 55 s on 16 vCPUs (AMD EPYC)."]}}